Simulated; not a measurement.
{"formula": "BaRuO3", "space_group": "Cm", "property": "the optical frequencies, with the atoms that move in each", "method": {"name": "lattice dynamics at Γ, starting from the crystal as relaxed in HSE06", "program": "Our DFT code for the ground state", "in_general": "The harmonic frequencies at the zone centre of the primitive cell are calculated in the ground state's own method and magnetic order, for a metal or an insulator. They leave out the longitudinal shift, anharmonicity and the rest of the zone, so they can't show that a crystal is stable. Against 15 or more crystals' measurements, r²SCAN's and HSE06's highest frequency was typically 2 or 3% off, more if soft. Our DFT code gives the force constants, or VASP the forces on displaced atoms, from which our own scripts take them. The scripts impose the crystal's symmetry and the acoustic sum rule, and find the modes."}, "structure": {"cell": {"a": 9.928, "b": 5.793, "c": 7.954, "beta": 114.27}, "sites": [["Ba", "2a", 0, 0, 0], ["Ba", "2a", 0.2158, 0, 0.6615], ["Ba", "2a", 0.4335, 0, 0.3154], ["Ru", "2a", 0.6, 0, 0.8074], ["Ru", "2a", 0.7211, 0, 0.1618], ["Ru", "2a", 0.8296, 0, 0.5084], ["O", "2a", 0.5119, 0, 0.9897], ["O", "2a", 0.7011, 0, 0.6501], ["O", "2a", 0.928, 0, 0.3324], ["O", "4b", 0.1967, 0.2696, 0.336], ["O", "4b", 0.2357, 0.268, 0.9819], ["O", "4b", 0.4596, 0.2564, 0.6648]], "relaxed_in": "HSE06", "starting_structure": "a calculated one from the Materials Project"}, "values": {"lowest_optical_vibration_at_Γ_in_cm⁻¹": null, "highest_vibration_at_Γ_without_the_longitudinal_shift_in_cm⁻¹": null}, "notes_on_the_results": {"notes": ["Optical vibrations: no result. Its electrons found their state only from a start with a U, so the response's own runs could settle in another."]}}